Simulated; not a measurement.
{"formula": "Mg5In4Bi", "space_group": "P4/mmm", "property": "relaxed structure and formation energy", "method": {"name": "r²SCAN", "program": "dft", "known_error": "On alloys and other crystals with few anions or none in our tests, it missed measured formation enthalpies by 0.05 eV per atom and volumes by 1.5% on average. Its competing phases and elements may have used any of our builds. Put on one zero, their energies agreed within 0.13 meV per atom in nine of ten, but about one magnetic run in fifty ended in another state."}, "notes": ["DFT took every step of the relaxation. No distortion of lower symmetry was looked for, except any that an order of spins or orbitals brings, so the crystal may be unstable against one.", "The values with spin–orbit coupling rest on a further run, with no atom moved. All the others leave it out.", "The hull is built from a list of measured and predicted phases of these elements, in the same method. Most of those were relaxed by a learned potential and then loosely by DFT, which in a few left the potential's cell as it was.", "Without spin–orbit coupling, which lowers free atoms of Tl, Pb, Bi and Po, the cohesive energy is too high.", "The states at the Fermi level are averaged over about 0.1 eV.", "A label such as Mg1 counts that element's sites, in the structure's order.", "The formation energy is relative to hcp Mg, tetragonal In and rhombohedral Bi.", "Our list of phases has no other structure of this formula, so none was compared."], "caution": "Some of these results are doubtful; see the notes after them.", "structure": {"cell": {"a": 3.806, "c": 16.402}, "sites": [["Mg", "1a", 0, 0, 0], ["Mg", "2g", 0, 0, 0.1954], ["Mg", "2g", 0, 0, 0.393], ["In", "2h", 0.5, 0.5, 0.0972], ["In", "2h", 0.5, 0.5, 0.2931], ["Bi", "1d", 0.5, 0.5, 0.5]], "relaxed_in": "r²SCAN", "before_relaxation": {"source": "a calculated one from the Alexandria database", "space_group": "P4/mmm", "cell": {"a": 3.675, "c": 18.068}, "sites": [["Mg", "1a", 0, 0, 0], ["Mg", "2g", 0, 0, 0.1963], ["Mg", "2g", 0, 0, 0.3914], ["In", "2h", 0.5, 0.5, 0.0973], ["In", "2h", 0.5, 0.5, 0.2942], ["Bi", "1d", 0.5, 0.5, 0.5]]}}, "values": {"formation_energy_eV_per_atom": -0.088, "energy_above_hull_meV_per_atom": 90, "cohesive_energy_eV_per_atom": 2.13, "band_gap_eV": 0.0, "states_at_fermi_level_per_eV_per_atom": 0.41, "unenhanced_sommerfeld_coefficient_mJ_per_K2_per_mol_of_atoms": 0.98, "density_g_per_cm3": 5.52, "volume_Å3_per_atom": 23.76, "magnetic_order": "none", "formation_energy_with_spin_orbit_eV_per_atom": -0.086, "band_gap_with_spin_orbit_eV": 0.0, "states_at_fermi_level_with_spin_orbit_per_eV_per_atom": 0.41, "dimensions_of_bonding": 3, "is_polar": false, "nearest_neighbours_Å": {"Mg–In": 3.13, "Mg–Bi": 3.21}, "neighbours": {"Mg1": "8 In at 3.13 Å and 2 Mg at 3.21 Å", "Mg2": "8 In (4 at 3.13 and 4 at 3.14 Å) and 2 Mg at 3.21 and 3.24 Å", "Mg3": "4 In at 3.15 Å, 4 Bi at 3.21 Å and 2 Mg at 3.24 and 3.51 Å", "In1": "8 Mg (4 at 3.13 and 4 at 3.14 Å) and 2 In at 3.19 and 3.21 Å", "In2": "8 Mg (4 at 3.13 and 4 at 3.15 Å), 1 In at 3.21 Å and 1 Bi at 3.39 Å", "Bi": "8 Mg at 3.21 Å and 2 In at 3.39 Å"}, "shortest_distances_of_other_pairs_Å": {"Bi–Bi": 3.81}, "lowest_mixture_of_other_formulas": [{"formula": "MgIn", "space_group": "P4/mmm", "share_of_atoms": 0.4, "formation_energy_eV_per_atom": -0.136, "structure_is_from": "the Materials Project"}, {"formula": "Mg3In4", "space_group": "Cmmm", "share_of_atoms": 0.35, "formation_energy_eV_per_atom": -0.123, "structure_is_by_analogy": true}, {"formula": "Mg3Bi2", "space_group": "Ia-3", "share_of_atoms": 0.25, "formation_energy_eV_per_atom": -0.324, "structure_is_from": "the Materials Project"}], "energy_above_that_mixture_meV_per_atom": 90, "lower_form_from_a_second_start": {"space_group": "P4/mmm", "cell": {"a": 3.286, "c": 21.829}, "sites": [["Mg", "1a", 0, 0, 0], ["Mg", "2g", 0, 0, 0.1972], ["Mg", "2g", 0, 0, 0.391], ["In", "2h", 0.5, 0.5, 0.0986], ["In", "2h", 0.5, 0.5, 0.2954], ["Bi", "1d", 0.5, 0.5, 0.5]]}}, "notes_on_the_results": {"notes": ["In a separate calculation of its elastic constants at 0 K, a strain lowered the structure's energy, so it came out mechanically unstable. These values are for it undistorted.", "Started from a learned potential's guess instead, DFT relaxes the crystal into another form, with space group P4/mmm and 23.58 Å³ per atom, which is 22 meV per atom lower, and which the energy above the hull doesn't count.", "Neighbours in that form: Mg1 has 8 In at 3.17 Å and 4 Mg at 3.29 Å [cuboctahedron]. Mg2 has 8 In (4 at 3.16 and 4 at 3.17 Å) and 4 Mg at 3.29 Å [cuboctahedron]. Mg3 has 4 In at 3.12 Å, 4 Mg at 3.29 Å and 4 Bi at 3.33 Å [cuboctahedron]. In1 has 8 Mg at 3.17 Å and 4 In at 3.29 Å [cuboctahedron]. In2 has 8 Mg (4 at 3.12 and 4 at 3.16 Å) and 4 In at 3.29 Å [cuboctahedron]. Bi has 4 Bi at 3.29 Å and 8 Mg at 3.33 Å.", "The other values and the later notes are of the crystal, and not of that form.", "No moments survive from a start with parallel spins."]}, "run_times": {"relaxation_and_ground_state": ["The learned potential PET-MAD, first guess at the structure, which DFT may not use (10 atoms): 15 s on 4 vCPUs (AMD EPYC).", "r²SCAN single point, 8 runs (10 atoms): from 8 s (128 k-points, light settings) to 21 s (484 k-points) on 4 vCPUs (AMD EPYC), summing to 1.8 min.", "r²SCAN relaxation, 4 runs (10 atoms): from 9 s (162 k-points, 6 steps) to 19 s (507 k-points, 7 steps) on 16 vCPUs (AMD EPYC), summing to 63 s.", "r²SCAN relaxation (10 atoms, 64 k-points, 5 steps): 14 s on 4 vCPUs (AMD EPYC).", "r²SCAN single point with band energies (10 atoms, 200 k-points, bands at 111 k-points): 7 s on 16 vCPUs (AMD EPYC).", "r²SCAN single point with density of states (10 atoms, 98 k-points, 784-point k-mesh for the density of states): 22 s on 4 vCPUs (AMD EPYC).", "r²SCAN+SOC single point with density of states (10 atoms, 98 k-points, 784-point k-mesh for the density of states): 22 s on 16 vCPUs (AMD EPYC).", "Together these used 35 vCPU-minutes."]}}